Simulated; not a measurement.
{"formula": "BaCa(CO3)2", "space_group": "P321", "property": "phonon spectrum", "method": {"name": "harmonic phonons by finite displacements in r²SCAN", "program": "The DFT code for the forces and phonopy 4.13 for the interpolation, with our own scripts for the force constants and sums", "known_error": "In our tests of r²SCAN on insulators without moments, the highest optical frequency at Γ, without any longitudinal shift, was typically 1.3% from the measured one (91 crystals) and the entropy at 298 K 1.2% (62), with nine in ten within about 6 and 4%, but one soft polar mode was 30% too low."}, "notes": ["The force constants are from frozen waves at 4 distinct wavevectors, on a superlattice that is at least 12 Å across.", "The LO–TO splitting is from Born charges and ε∞ found by perturbation theory with r²SCAN.", "The optical frequencies at Γ are without the shift of the longitudinal modes.", "The sums over the modes are given whether or not the crystal survives to each temperature, and leave out anharmonicity and thermal expansion.", "An instability between the calculated wavevectors could be missed, as could a weak one to a uniform strain.", "The Debye temperature is that of a Debye spectrum with the same mean frequency, and can lie far from the usual one, which rests on the sound waves.", "The dispersion's lines are in the reciprocal axes of the conventional cell, and run from Γ up to the wave that doubles the primitive cell. A point with * is interpolated, which is least sure for the lowest branches, and can make a real mode imaginary. At ζ = 0 the longitudinal modes have their shift for that direction.", "The remaining notes are on the crystal's structure and ground state.", "The gap in r²SCAN is typically 20 to 30% too narrow, by our tests."], "values": {"has_imaginary_modes": false, "highest_frequency_cm-1": 1557, "optical_frequencies_at_gamma_cm-1": [74, 74, 94, 103, 103, 104, 105, 105, 120, 120, 128, 137, 142, 142, 142, 147, 147, 149, 149, 164, 164, 169, 178, 178, 183, 183, 187, 192, 192, 207, 207, 210, 213, 213, 220, 224, 224, 224, 232, 232, 234, 240, 244, 245, 248, 248, 255, 255, 284, 293, 293, 688, 688, 691, 691, 694, 694, 697, 697, 700, 700, 702, 702, 848, 848, 855, 890, 890, 894, 1073, 1074, 1076, 1076, 1097, 1101, 1404, 1404, 1419, 1419, 1430, 1430, 1445, 1445, 1500, 1500, 1516, 1516], "highest_longitudinal_frequency_at_gamma_cm-1": 1557, "frequencies_at_zone_boundary_cm-1": {"M": [46, 58, 63, 65, 76, 83, 98, 101, 107, 113, 115, 117, 119, 128, 129, 130, 136, 140, 142, 149, 153, 156, 156, 161, 164, 170, 172, 182, 185, 187, 187, 193, 194, 201, 210, 215, 221, 221, 223, 228, 232, 233, 236, 240, 244, 245, 248, 249, 256, 278, 280, 291, 302, 314, 688, 689, 689, 691, 691, 695, 697, 698, 699, 701, 701, 706, 848, 848, 855, 890, 890, 894, 1074, 1074, 1076, 1076, 1097, 1100, 1409, 1413, 1414, 1423, 1426, 1429, 1450, 1463, 1466, 1538, 1549, 1551], "A": [59, 59, 81, 81, 88, 88, 98, 98, 103, 109, 117, 130, 141, 141, 141, 144, 151, 151, 158, 162, 162, 162, 169, 169, 170, 180, 180, 192, 192, 194, 199, 199, 206, 212, 212, 213, 216, 216, 218, 221, 224, 224, 233, 233, 236, 240, 241, 241, 252, 252, 264, 264, 284, 319, 689, 689, 693, 693, 695, 695, 696, 696, 698, 698, 701, 701, 861, 863, 873, 883, 883, 886, 1074, 1075, 1075, 1075, 1098, 1100, 1417, 1417, 1423, 1423, 1449, 1449, 1459, 1459, 1470, 1470, 1486, 1486], "L": [70, 73, 78, 80, 83, 83, 83, 85, 97, 108, 117, 119, 135, 139, 145, 147, 148, 149, 158, 159, 164, 165, 165, 167, 180, 181, 183, 184, 188, 194, 198, 202, 207, 211, 212, 216, 219, 222, 223, 225, 225, 230, 230, 232, 234, 240, 242, 245, 254, 264, 268, 273, 276, 287, 689, 689, 690, 692, 694, 695, 696, 697, 699, 701, 701, 702, 861, 862, 870, 883, 883, 885, 1074, 1075, 1075, 1075, 1098, 1099, 1418, 1422, 1426, 1442, 1446, 1447, 1459, 1464, 1474, 1475, 1481, 1494]}, "dispersion_cm-1": {"(ζ, 0, 0)": {"ζ = 0": [0, 0, 0, 74, 74, 94, 103, 104, 104, 105, 105, 120, 121, 128, 137, 142, 142, 142, 147, 147, 149, 149, 165, 165, 169, 178, 180, 183, 185, 187, 192, 192, 207, 210, 212, 213, 217, 220, 224, 224, 230, 232, 234, 240, 244, 245, 248, 248, 254, 255, 284, 285, 293, 329, 688, 688, 691, 692, 694, 694, 697, 698, 700, 700, 702, 702, 848, 848, 855, 890, 890, 894, 1073, 1074, 1076, 1076, 1097, 1101, 1404, 1404, 1419, 1421, 1430, 1430, 1445, 1499, 1500, 1512, 1516, 1557], "ζ = 1/4*": [27, 32, 59, 72, 74, 87, 94, 103, 107, 110, 112, 119, 121, 127, 131, 134, 138, 141, 146, 147, 151, 155, 161, 163, 167, 169, 173, 183, 185, 188, 189, 190, 201, 204, 212, 217, 218, 223, 224, 226, 231, 231, 237, 239, 245, 246, 249, 249, 255, 265, 281, 289, 296, 323, 688, 689, 691, 691, 692, 693, 697, 698, 699, 700, 704, 705, 848, 848, 855, 890, 890, 894, 1074, 1074, 1076, 1076, 1097, 1100, 1406, 1407, 1418, 1422, 1428, 1430, 1447, 1477, 1479, 1530, 1536, 1555], "ζ = 1/2": [46, 58, 63, 65, 76, 83, 98, 101, 107, 113, 115, 117, 119, 128, 129, 130, 136, 140, 142, 149, 153, 156, 156, 161, 164, 170, 172, 182, 185, 187, 187, 193, 194, 201, 210, 215, 221, 221, 223, 228, 232, 233, 236, 240, 244, 245, 248, 249, 256, 278, 280, 291, 302, 314, 688, 689, 689, 691, 691, 695, 697, 698, 699, 701, 701, 706, 848, 848, 855, 890, 890, 894, 1074, 1074, 1076, 1076, 1097, 1100, 1409, 1413, 1414, 1423, 1426, 1429, 1450, 1463, 1466, 1538, 1549, 1551]}, "(ζ, ζ, 0)": {"ζ = 0": [0, 0, 0, 74, 74, 94, 103, 104, 104, 105, 105, 120, 121, 128, 137, 142, 142, 142, 147, 147, 149, 149, 165, 165, 169, 178, 180, 183, 185, 187, 192, 192, 207, 210, 212, 213, 217, 220, 224, 224, 230, 232, 234, 240, 244, 245, 248, 248, 254, 255, 284, 285, 293, 329, 688, 688, 691, 692, 694, 694, 697, 698, 700, 700, 702, 702, 848, 848, 855, 890, 890, 894, 1073, 1074, 1076, 1076, 1097, 1101, 1404, 1404, 1419, 1421, 1430, 1430, 1445, 1499, 1500, 1512, 1516, 1557], "ζ = 1/3*": [53, 53, 64, 69, 69, 72, 104, 108, 108, 111, 115, 115, 123, 123, 129, 129, 139, 139, 142, 142, 153, 156, 156, 157, 172, 172, 179, 186, 186, 191, 191, 194, 195, 195, 204, 212, 212, 221, 221, 222, 231, 231, 239, 239, 245, 247, 247, 248, 276, 277, 277, 288, 306, 306, 688, 688, 689, 691, 691, 695, 697, 698, 698, 703, 704, 704, 848, 848, 855, 890, 890, 894, 1074, 1074, 1076, 1076, 1097, 1100, 1412, 1412, 1415, 1426, 1426, 1426, 1453, 1458, 1458, 1543, 1550, 1550], "ζ = 1/2": [46, 58, 63, 65, 76, 83, 98, 101, 107, 113, 115, 117, 119, 128, 129, 130, 136, 140, 142, 149, 153, 156, 156, 161, 164, 170, 172, 182, 185, 187, 187, 193, 194, 201, 210, 215, 221, 221, 223, 228, 232, 233, 236, 240, 244, 245, 248, 249, 256, 278, 280, 291, 302, 314, 688, 689, 689, 691, 691, 695, 697, 698, 699, 701, 701, 706, 848, 848, 855, 890, 890, 894, 1074, 1074, 1076, 1076, 1097, 1100, 1409, 1413, 1414, 1423, 1426, 1429, 1450, 1463, 1466, 1538, 1549, 1551]}, "(0, 0, ζ)": {"ζ = 0": [0, 0, 0, 74, 74, 94, 103, 103, 104, 105, 105, 120, 120, 133, 137, 142, 142, 143, 147, 147, 149, 165, 165, 169, 169, 178, 178, 183, 183, 192, 192, 193, 207, 207, 210, 213, 213, 220, 224, 224, 230, 232, 232, 234, 244, 245, 248, 248, 255, 255, 284, 293, 293, 318, 688, 688, 691, 691, 694, 694, 697, 697, 700, 700, 702, 702, 848, 851, 865, 890, 890, 894, 1073, 1074, 1076, 1076, 1097, 1101, 1404, 1404, 1419, 1419, 1430, 1430, 1445, 1445, 1500, 1500, 1516, 1516], "ζ = 1/4*": [35, 36, 62, 79, 82, 95, 97, 98, 106, 108, 110, 128, 136, 140, 141, 143, 146, 148, 149, 149, 155, 161, 164, 170, 171, 176, 179, 186, 189, 189, 191, 199, 207, 208, 210, 214, 215, 217, 223, 224, 225, 228, 236, 237, 239, 241, 243, 245, 249, 253, 282, 283, 284, 318, 688, 689, 691, 693, 694, 694, 697, 697, 699, 700, 701, 702, 854, 857, 868, 887, 887, 891, 1074, 1074, 1075, 1076, 1098, 1100, 1407, 1410, 1422, 1427, 1438, 1439, 1443, 1447, 1488, 1489, 1504, 1505], "ζ = 1/2": [59, 59, 81, 81, 88, 88, 98, 98, 103, 109, 117, 130, 141, 141, 141, 144, 151, 151, 158, 162, 162, 162, 169, 169, 170, 180, 180, 192, 192, 194, 199, 199, 206, 212, 212, 213, 216, 216, 218, 221, 224, 224, 233, 233, 236, 240, 241, 241, 252, 252, 264, 264, 284, 319, 689, 689, 693, 693, 695, 695, 696, 696, 698, 698, 701, 701, 861, 863, 873, 883, 883, 886, 1074, 1075, 1075, 1075, 1098, 1100, 1417, 1417, 1423, 1423, 1449, 1449, 1459, 1459, 1470, 1470, 1486, 1486]}}, "density_of_states": {"bin_width_cm-1": 100, "percent_of_modes": [9, 27, 24, 1, 0, 0, 10, 3, 7, 0, 6, 0, 0, 0, 11, 2]}, "mean_frequency_cm-1": 524, "mean_frequency_by_element_cm-1": {"Ba": 105, "Ca": 200, "C": 1007, "O": 487}, "debye_temperature_of_the_mean_frequency_K": 1005, "widest_gap_cm-1": 359, "branch_groups": [{"branches": 54, "range_cm-1": [0, 329], "kinetic_energy_percent": {"O": 60, "Ba": 17, "Ca": 17}}, {"branches": 12, "range_cm-1": [688, 706], "kinetic_energy_percent": {"O": 92}}, {"branches": 3, "range_cm-1": [848, 873], "kinetic_energy_percent": {"C": 79, "O": 21}}, {"branches": 3, "range_cm-1": [883, 894], "kinetic_energy_percent": {"C": 79, "O": 20}}, {"branches": 4, "range_cm-1": [1073, 1076], "kinetic_energy_percent": {"O": 100}}, {"branches": 2, "range_cm-1": [1097, 1101], "kinetic_energy_percent": {"O": 100}}, {"branches": 12, "range_cm-1": [1404, 1557], "kinetic_energy_percent": {"C": 73, "O": 27}}], "zero_point_energy_meV_per_atom": 97.4, "vibrational_free_energy_meV_per_atom": {"50 K": 97, "100 K": 95, "200 K": 85, "298 K": 68, "600 K": -16, "1000 K": -176}, "vibrational_entropy_J_per_K_mol_atoms": {"50 K": 1.6, "100 K": 5.8, "200 K": 13.7, "298 K": 19.7, "600 K": 32.7, "1000 K": 44.0}, "isochoric_heat_capacity_J_per_K_mol_atoms": {"50 K": 3.5, "100 K": 9.0, "200 K": 13.7, "298 K": 16.2, "600 K": 20.8, "1000 K": 23.1}, "isochoric_specific_heat_at_298_K_J_per_g_K": 0.546, "mean_on_site_force_constant_N_per_m": {"Ba": 110, "Ca": 106, "C": 892, "O": 377}, "rms_displacement_along_one_axis_at_298_K_Å": {"Ba": 0.09, "Ca": 0.092, "C": 0.09, "O": 0.113}, "rms_displacement_along_one_axis_at_0_K_Å": {"Ba": 0.037, "Ca": 0.049, "C": 0.053, "O": 0.065}, "rms_displacement_by_axis_at_298_K_Å": {"Ba": {"c": 0.095, "perpendicular to c": 0.087}, "Ca": {"c": 0.099, "perpendicular to c": 0.088}, "C": {"c": 0.09, "perpendicular to c": 0.09}, "O": {"c": 0.13, "perpendicular to c": 0.104}}}, "measured": ["Measured on BaCa(CO3)2 (P21/m): highest zone-centre phonon 1511 cm⁻¹ (295 K, Raman scattering)."], "structure": {"cell": {"a": 8.69, "c": 6.125}, "sites": [["Ba", "3e", 0.3122, 0, 0], ["Ca", "3f", 0.6387, 0, 0.5], ["C", "2c", 0, 0, 0.2656], ["C", "2d", "1/3", "2/3", 0.1833], ["C", "2d", "1/3", "2/3", 0.6439], ["O", "6g", 0.0051, 0.8547, 0.2593], ["O", "6g", 0.1791, 0.6539, 0.1807], ["O", "6g", 0.1902, 0.5139, 0.6401]], "relaxed_in": "r²SCAN", "starting_structure": "a measured one from the Crystallography Open Database"}, "ground_state": {"method": "r²SCAN", "program": "dft", "energy_above_hull_meV_per_atom": 0, "magnetic_order": "none"}, "notes_on_the_results": {"notes": ["The zone's boundary is listed only where a wave doubles the cell. The softest mode there has 46% of its kinetic energy on Ba, 39% on O and 11% on Ca, and moves the atoms mostly along c. O moves furthest."]}, "run_times": {"this_property": ["r²SCAN single point (30 atoms, 48 k-points): 34 s on 4 vCPUs (AMD EPYC).", "r²SCAN single point, 138 runs: from 11 s (30 atoms, 48 k-points) to 43 s (60 atoms, 24 k-points) on 16 vCPUs, summing to 61 min.", "r²SCAN DFPT permittivity and Born charges with their ground state (30 atoms, 36 k-points, further k-points of its own for the field's response): 24 s on 16 vCPUs (AMD EPYC).", "phonopy, phonon spectrum and thermal properties from given force constants (30 atoms): 8 s on 4 vCPUs (AMD EPYC).", "phonopy, phonon density of states from given force constants (30 atoms): 4 s on 4 vCPUs (AMD EPYC).", "phonopy, phonon dispersion from given force constants (30 atoms): 2 s on 4 vCPUs (AMD EPYC).", "Together these used 16 vCPU-hours."]}}